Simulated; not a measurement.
{"formula": "CrTaO4", "space_group": "I4_1md", "property": "lattice thermal conductivity", "of": {"temperature_K": 300}, "method": {"name": "the phonons' Boltzmann equation with three-phonon, four-phonon and isotope scattering but none by spins, and wave-like tunnelling between branches, on forces from r²SCAN+U", "program": "The DFT code, phono3py 4.13 and FourPhonon 1.3, with our own scripts for the force constants", "known_error": "In our test of r²SCAN near 300 K on 44 crystals that are bonded in three dimensions, it lay typically 13% above single crystals' measured values and 50% above polycrystals', and one in ten was off by a factor of 2. None of those was a metal or a magnet, or held hydrogen."}, "notes": ["The conductivity is a mean over directions, for the perfect lattice as it is at 0 K, whether or not that survives to this temperature.", "The force constants were fitted to the forces in 58 randomly displaced supercells, with Born charges found by perturbation theory with PBEsol+U, on the crystal as relaxed in that, with a U of 2.8 eV on Cr.", "The strongest bonds set the cubic forces' share, which says little of a loosely held atom.", "The carriers' medians are weighted by the heat that each mode carries, and that of the free path needn't be the product of the other two. These medians follow whichever modes still carry the heat, so more scattering can raise them.", "Branches are counted from the lowest at each wavevector.", "The phonons' mesh has 686 wavevectors, and a listed mode's share of the heat is that of all its equivalent wavevectors together. The modes nearest Γ also stand for the longer waves that the mesh misses, so their shares, and those of the lowest frequencies, depend on the mesh.", "Tunnelling between branches is in the conductivity, and is left out of the shares of the heat and of the medians.", "The crystal is taken as perfectly ordered, and any mixing of its elements on one kind of site, as in a solid solution, would usually lower the conductivity, and greatly if their masses differ widely.", "An element's sites are numbered in the order in which the structure lists them.", "The heat capacity and the diffusivity too are the vibrations' alone.", "Wavevectors q are in the reciprocal axes of the conventional cell.", "The values leave out spin–orbit coupling.", "The remaining notes are on the crystal's structure and ground state.", "In our tests on oxides, the gap in r²SCAN with a U missed measured ones by 0.5 eV on average, and was about as often too wide as too narrow.", "r²SCAN+U can choose the wrong magnetic order, or give one to a crystal that really has none."], "caution": "The crystal's structure or ground state is in some doubt; see the notes after the results.", "structure": {"cell": {"a": 6.583, "c": 6.034}, "sites": [["Cr", "4a", 0, 0, 0], ["Ta", "4a", 0, 0, 0.4897], ["O", "8b", 0, 0.1958, 0.7503], ["O", "8b", 0, 0.1982, 0.2559]], "relaxed_in": "r²SCAN+U (U = 1 eV on Cr)", "starting_structure": "a calculated one from the Materials Project"}, "values": {"conductivity_W_per_m_K": 16, "conductivity_by_axis_W_per_m_K": {"a": 15, "b": 15, "c": 17}, "isotopically_pure_conductivity_W_per_m_K": 16, "conductivity_in_100_nm_grains_W_per_m_K": 8.2, "conductivity_by_axis_within_one_100_nm_grain_W_per_m_K": {"a": 7.6, "b": 7.6, "c": 9.4}, "frequency_below_which_heat_is_carried_in_100_nm_grains_cm-1": {"50%": 104, "90%": 294}, "percent_of_heat_by_the_lowest_three_branches_in_100_nm_grains": 57, "lattice_thermal_diffusivity_mm2_per_s": 5.6, "isochoric_heat_capacity_MJ_per_m3_K": 2.78, "heat_carriers": {"median_free_path_nm": 83, "median_speed_km_per_s": 3.2, "median_lifetime_ps": 22, "percent_of_heat_capacity_that_carries_half_the_heat": 0.57}, "frequency_below_which_heat_is_carried_cm-1": {"50%": 73, "90%": 216}, "percent_of_heat_by_frequency_cm-1": {"0 to 50": 28, "50 to 100": 42, "100 to 150": 10, "150 to 200": 8, "200 to 250": 4, "250 to 300": 3, "over 300": 5}, "percent_of_heat_by_branch": {"1": 32, "2": 21, "3": 23, "4": 2, "5": 5, "6": 3, "7 to 36": 14}, "modes_that_carry_the_most_heat": [{"branch": 1, "at": "q = (1/7, 0, 0)", "equivalent_wavevectors": 4, "frequency_cm-1": 18, "speed_km_per_s": 2.4, "lifetime_ps": 640, "percent_of_heat": 8.0}, {"branch": 2, "at": "q = (1/7, 0, 0)", "equivalent_wavevectors": 4, "frequency_cm-1": 28, "speed_km_per_s": 3.8, "lifetime_ps": 190, "percent_of_heat": 5.7}, {"branch": 3, "at": "q = (0, 0, 1/7)", "equivalent_wavevectors": 2, "frequency_cm-1": 61, "speed_km_per_s": 7.5, "lifetime_ps": 74, "percent_of_heat": 5.0}, {"branch": 3, "at": "q = (1/7, 0, 1/7)", "equivalent_wavevectors": 8, "frequency_cm-1": 78, "speed_km_per_s": 6.7, "lifetime_ps": 28, "percent_of_heat": 4.9}, {"branch": 1, "at": "q = (1/7, 0, 1/7)", "equivalent_wavevectors": 8, "frequency_cm-1": 34, "speed_km_per_s": 3.1, "lifetime_ps": 88, "percent_of_heat": 3.3}, {"branch": 3, "at": "q = (1/7, 1/7, 1/7)", "equivalent_wavevectors": 8, "frequency_cm-1": 87, "speed_km_per_s": 6.2, "lifetime_ps": 24, "percent_of_heat": 3.1}, {"branch": 3, "at": "q = (1/7, 0, 0)", "equivalent_wavevectors": 4, "frequency_cm-1": 57, "speed_km_per_s": 7.4, "lifetime_ps": 22, "percent_of_heat": 2.5}, {"branch": 2, "at": "q = (1/7, 0, 1/7)", "equivalent_wavevectors": 8, "frequency_cm-1": 47, "speed_km_per_s": 4.0, "lifetime_ps": 40, "percent_of_heat": 2.5}], "heat_capacity_weighted_anharmonic_linewidth_percent_of_frequency": 1.2, "cubic_forces_at_classical_thermal_displacements_percent_of_harmonic": 14, "four_phonon_percent_of_heat_carrying_phonons_scattering": 4, "tunnelling_percent_of_conductivity": 3}, "ground_state": {"method": "r²SCAN+U", "program": "dft", "energy_above_hull_meV_per_atom": 0, "magnetic_order": "antiferromagnetic"}, "notes_on_the_results": {"notes": ["The forces are those of the antiferromagnetic state that was calculated, at 0 K. Its spins then have less symmetry than the crystal, so the fit averages the force constants over their domains, and misses the harmonic forces by 1.5%. Heat that the spins carry is left out, and so is their scattering of phonons. That scattering would lower the lattice's part, above all where the spins are disordered. In our test at 300 K, MnF₂, MnO and MnTe, and NiO and Fe₂O₃ with a U, came out at 0.7 to 1.4 times their measured conductivities, but Cr₂O₃ at 3.4 times.", "The conductivity would be 4% higher without four-phonon scattering, and 1% higher in the relaxation-time approximation.", "Our own correction for the longest sound waves, which phono3py's mesh samples poorly, gives 16% of the conductivity.", "The grains' walls are taken to scatter every phonon. The conductivity in grains includes 0.39 W/(m K) of tunnelling, which was calculated again with the walls' scattering added to the modes' widths. The values by axis within one grain include tunnelling.", "By the fitted force constants, the lowest optical mode at Γ is 112 cm⁻¹, moving the atoms mostly perpendicular to c, with 50% of its kinetic energy on Ta, 27% on O (20% on O2) and 24% on Cr; and the lowest mode of the waves that double the cell, at q = (1/2, 0, 1/2), is 66 cm⁻¹, moving the atoms mostly perpendicular to c, with 91% of its kinetic energy on Ta. A mode can be low because its atoms are heavy, so these shares needn't show which atom is held most loosely.", "A separate calculation of its harmonic spectrum, by frozen waves, found no imaginary mode at its own wavevectors.", "The remaining notes are on the crystal's structure and ground state.", "Only estimates put some other structures of this formula higher, so one may still be lower. They rest partly on a stored DFT result in the DFT code's r²SCAN+U+rVV10, shifted by a fit to the scale of the DFT code's r²SCAN+U, and partly on a structure that a learned potential relaxed, and DFT didn't."]}, "run_times": {"this_property": ["Drawing of randomly displaced supercells: 3 s on 4 vCPUs (AMD EPYC).", "r²SCAN+U single point, 62 runs (spin-polarised): from 10 s (72 atoms, 4 k-points) to 87 s (120 atoms, 2×2×2 k-mesh) on 16 vCPUs (AMD EPYC), summing to 37 min.", "PBEsol+U single point (24 atoms, 32 k-points, spin-polarised): 14 s on 4 vCPUs (AMD EPYC).", "PBEsol+U single point (24 atoms, 144 k-points, spin-polarised): 16 s on 16 vCPUs (AMD EPYC).", "PBEsol+U relaxation (24 atoms, 32 k-points, spin-polarised, 5 steps): 12 s on 16 vCPUs (AMD EPYC).", "PBEsol+U single point with band energies, 3 runs (24 atoms, 144 k-points, spin-polarised): from 26 s (bands at 17 k-points) to 42 s (bands at 88 k-points) on 16 vCPUs (AMD EPYC), summing to 94 s.", "PBEsol+U DFPT permittivity and Born charges with their ground state (24 atoms, 63 k-points, further k-points of its own for the field's response, spin-polarised): 64 s on 16 vCPUs (AMD EPYC).", "phono3py and FourPhonon, phonon Boltzmann transport with three-phonon scattering and randomly sampled four-phonon processes, after a fit of force constants to given forces (12 atoms, 686 three-phonon q-points): 3.1 min on 16 vCPUs (AMD EPYC).", "Together these used 11 vCPU-hours."]}}